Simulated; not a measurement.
{"formula": "NbMoMn4", "space_group": "F-43m", "property": "orbital make-up of the electronic states", "method": {"name": "r²SCAN, with Löwdin's projections of the states", "program": "our DFT code", "known_error": "In our tests on 61 crystals, our DFT code and VASP agreed within 0.05 eV on a centre and 1 point on a share nine times in ten, but another choice of orbitals often changes a share by 10 to 60% of itself, and typically moves a centre by 0.1 eV, or by 0.3 for an early metal's d and 0.7 for a metal's p."}, "notes": ["Our DFT code projects the states on free atoms' orbitals, made orthogonal by Löwdin's method, and our own script averages over energy, so counts and shares are approximate.", "A shell's centre is the mean energy of the middle 80% of its filled states, over all its element's atoms, and its marks are the means around their 10% and 90% points. Its count includes its share of the bonds, so a formally empty shell has one too.", "Energies are from the Fermi level, and states are counted down to −12 eV, or −17 for Nb 4d and Mo 4d. A shell may have gaps between its marks, so its centre is a mean and needn't be a level. Weight in a distant band can pull a mark far out, and the centre too.", "Densities of states are of both spins, and are converged to about 5%, except beside narrow peaks and in dips. Those at the Fermi level are averaged over about 0.1 eV, so beside a steep edge they take in its tail.", "The rest of the states lies in shells that aren't named, such as most elements' outer s, or in no orbital, as between the atoms. Most metals' empty p shells aren't projected on, so their neighbours' counts and shares take in part of that weight.", "The remaining notes are on the crystal's structure and ground state.", "r²SCAN can give a metal moments that are too large, or that the real one lacks, and can choose the wrong order."], "caution": "The crystal's structure or ground state is in some doubt; see the notes after the results.", "values": {"filled_shells": {"Nb 4d": {"electrons_per_atom": 4.4, "centre_eV": -2.04, "lower_mark_eV": -4.4, "upper_mark_eV": -0.4}, "Mo 4d": {"electrons_per_atom": 5.5, "centre_eV": -1.9, "lower_mark_eV": -4.2, "upper_mark_eV": -0.4}, "Mn 3d": {"electrons_per_atom": 5.7, "centre_eV": -2.92, "lower_mark_eV": -4.4, "upper_mark_eV": -0.9}}, "states_at_the_fermi_level_per_eV_per_atom": 1.15, "mean_states_per_eV_per_atom_in_ranges_from_the_fermi_level": {"−1.5 to 0 eV": 1.06, "−0.3 to 0 eV": 0.85, "0 to 0.3 eV": 0.83, "0 to 1.5 eV": 1.04}, "shares_at_the_fermi_level_percent": {"Mn 3d": 53, "Nb 4d": 23, "Mo 4d": 13, "the rest": 11}, "states_at_the_fermi_level_per_eV_per_atom_of_its_element": {"Nb 4d": 1.6, "Mo 4d": 0.89, "Mn 3d": 0.91}}, "structure": {"cell": {"a": 6.993}, "sites": [["Nb", "4a", 0, 0, 0], ["Mo", "4c", 0.25, 0.25, 0.25], ["Mn", "16e", 0.6249, 0.6249, 0.6249]], "relaxed_in": "r²SCAN", "starting_structure": "a calculated one from the Alexandria database"}, "ground_state": {"method": "r²SCAN", "program": "our DFT code", "energy_above_hull_meV_per_atom": 101, "magnetic_order": "antiferromagnetic"}, "notes_on_the_results": {"notes": ["Within 1.5 eV of the Fermi level the density of states, per eV and atom and averaged over about 0.1 eV, is highest (1.33) at −1.30 eV. Within 1.5 eV of the Fermi level it is lowest (0.66) at +0.20 eV.", "The remaining notes are on the crystal's structure and ground state.", "In its magnetic order, a distortion strains the crystal by up to 0.4% and shifts atoms by up to 0.06 Å, which is averaged out in the structure that is given."]}, "run_times": {"this_property": ["Our DFT code, r²SCAN single point with density of states (12 atoms, 245 k-points, 1,690-point k-mesh for the density of states, spin-polarised): 66 s on 16 vCPUs (AMD EPYC)."]}}